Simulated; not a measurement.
{"formula": "Ba2IrSbN", "space_group": "P4/mmm", "property": "optical response and colour of a metal", "method": {"name": "r²SCAN+rVV10", "program": "dft", "known_error": "In our tests on 21 metals, its reflectance near 633 nm missed the measured one by 4 percentage points in the median, but by 19 to 28 in copper, TiN and AuAl₂, and in an earlier test by 38 in VN."}, "notes": ["The spectrum is that of independent particles, without local fields or spin–orbit coupling. The free electrons' damping isn't calculated, but taken as 0.1 eV. The transitions between bands are smeared by 0.1 eV, and their lifetimes, which would smooth peaks and dips, are left out.", "The lowest plasmon is taken as the first energy at which ε₁ rises through zero with an ε₂ under 2, or under 5 if that zero is sharp. The strongest peak of energy loss can lie far higher. Over 8 eV ε₁ often grazes zero, so the plasmon can be many eV wide, and another zero could have counted. Its energy hasn't been tested against measurement."], "caution": "Some of these results are doubtful; see the notes after them.", "structure": {"cell": {"a": 6.064, "c": 3.709}, "sites": [["Ba", "2e", 0, 0.5, 0.5], ["Ir", "1a", 0, 0, 0], ["Sb", "1c", 0.5, 0.5, 0], ["N", "1b", 0, 0, 0.5]], "relaxed_in": "r²SCAN+rVV10", "starting_structure": "a calculated one from the Alexandria database"}, "values": {"unscreened_plasma_energy_of_free_electrons_eV": 4.15, "least_unscreened_plasma_energy_over_polarisations_eV": 1.32, "polarisation_of_plasmon_and_onset": "along c", "lowest_plasmon_eV": 10.55, "interband_onset_eV": null, "reflectance_percent": {"450 nm": 40, "550 nm": 45, "633 nm": 48, "650 nm": 48}, "permittivity_at_633_nm": {"ε1": 1.3, "ε2": 4.7}, "dip_in_reflectance": {"wavelength_nm": 510, "reflectance_percent": 31}, "interband_ε2": {"0.5 eV": 25, "0.75 eV": 15, "1 eV": 11, "1.25 eV": 8.4, "1.5 eV": 6.7, "2 eV": 4.3, "3 eV": 9.2, "5 eV": 5.7}, "colour_CIELAB": {"L*": 71, "a*": 6, "b*": 5, "C*": 8}, "sunlight_absorbed_by_an_opaque_piece_percent": 52, "daylight_through_a_10_nm_film_percent": 51, "width_of_hyperbolic_range_eV": 0.73, "absorption_of_a_small_sphere_in_water_um2_per_um3": {"400 to 700 nm": 20, "700 to 1350 nm": 4.8}, "mean_interband_ε2_from_800_to_2500_nm": 12}, "ground_state": {"method": "r²SCAN+rVV10", "program": "dft", "energy_above_hull_meV_per_atom": 70, "magnetic_order": "none"}, "notes_on_the_results": {"notes": ["A reflectance is a flat surface's at normal incidence, and the colour is that of its mirror reflection in daylight. They and ε are means over polarisations. The film is free-standing, and the sunlight is AM1.5G. The sphere is far smaller than the wavelength, and a value for a range is a mean over photon energy. The dip is the lowest clear local minimum from 390 to 750 nm, and its place is only rough.", "The crystal is so anisotropic that the film is calculated from the whole tensor of ε, and not from its mean. The film's value is the daylight that passes through flat grains which are much wider than the wavelength, averaged over all their orientations, for unpolarised light that falls face on. A single crystal 10 nm thick would pass 42 to 60%, depending on its orientation. A film whose grains are far smaller than its thickness would pass 52%, by Bruggeman's effective medium. We haven't tested either model of the grains against a measured film, and grains of a size between them can give a value outside both.", "The free electrons' plasma energy is 4.15 eV (1.3 across c and 6.9 along c). The plasmon is given for light polarised along c, where the crystal conducts best. That polarisation's ε₁ first rises through zero at 3.95 eV, but with an ε₂ of 4.0 that is too damped to count as a plasmon. With such a loss a zero counts only if its width is under a fifth of its energy, and this one's width is 2.42 eV. The lowest zero that is sharp, or has little loss, is the plasmon at 10.55 eV.", "Up to 8 eV, the mean ε₂ of the transitions between bands has a local peak of 9.8 at 3.2 eV. For light polarised along c, the ε₂ of the transitions between bands is already over 1 at 0.3 eV, the lowest energy that is looked at, so no onset is given. A clear window, in which it stays under 1 just above the plasmon, is looked for only where the plasmon lies under 5 eV.", "At 633 nm, by axis, ε is 7.4 + 5.6i across c and −11 + 2.9i along c. Depending on the polarisation, it reflects 28% across c and 87% along c, a contrast of 59 points.", "Between 0.5 and 5 eV, a small sphere of it in water absorbs with its most prominent peak at 2.32 eV, where its cross-section for each volume is 43 μm² per μm³ and ε is −3.6 + 2.2i for the polarisation that absorbs most. By 5 eV that cross-section has risen further, to 55. The sphere's plasmon needs ε₁ near −3.5 and a small ε₂.", "From 1.63 eV to 2.36 eV the crystal is hyperbolic: ε₁ is negative for one polarisation and positive for another, and in both larger in size than ε₂. The loss matters least at 2.16 eV, where ε is 8.2 + 5.4i across c and −7.0 + 2.2i along c. Its lower end is set by the positive ε₁, and just beyond it ε is 6.5 + 6.5i across c. Its upper end is set by the negative ε₁, and just beyond it ε is −2.3 + 2.7i along c. The next widest such range is from 0.45 to 0.73 eV.", "Its free electrons move almost only along one direction. Such a metal often opens a gap by a Peierls distortion, which needs a larger cell or less symmetry than the relaxation allows."]}, "run_times": {"this_property": ["r²SCAN+rVV10 single point with independent-particle optics (5 atoms, 400 k-points, 200-point k-mesh for the optics, 83 bands, k·p interpolation between the k-points): 46 s on 4 vCPUs (AMD EPYC)."]}}